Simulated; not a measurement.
{"formula": "Nb6Mo5Ir", "space_group": "Immm", "property": "plasma frequency and Fermi velocity", "method": {"name": "r²SCAN", "program": "The DFT code and BoltzTraP2 26.3.1", "known_error": "In our tests on 28 metals, its plasma frequencies missed the measured ones by 13% in the median and were mostly too high, most of all in the magnets Fe and FeSn, at 1.7 and 2.6 times the measured."}, "notes": ["BoltzTraP2 interpolated the bands from 9786 irreducible k-points. The sums over the Fermi surface are at 300 K, without spin–orbit coupling. The plasma frequency is Drude's, unscreened. All electrons are taken to have one mean free path λ, which isn't calculated. Correlations that make electrons heavier are left out."], "structure": {"cell": {"a": 4.54, "b": 6.418, "c": 13.639}, "sites": [["Nb", "4g", 0, 0.247, 0], ["Nb", "8l", 0, 0.2514, 0.3326], ["Mo", "2b", 0, 0.5, 0.5], ["Mo", "4i", 0, 0, 0.1669], ["Mo", "4j", 0.5, 0, 0.3359], ["Ir", "2c", 0.5, 0.5, 0]], "relaxed_in": "r²SCAN", "starting_structure": "a calculated one from the Alexandria database"}, "values": {"plasma_frequency_eV": 5.63, "rms_fermi_velocity_1e5_m_per_s": 6.12, "resistivity_times_mean_free_path_1e-16_ohm_m2": 10.1, "lowest_plasma_frequency_eV": 5.38, "highest_plasma_frequency_eV": 5.93, "resistivity_times_mean_free_path_along_best_axis_1e-16_ohm_m2": 9.49, "resistivity_times_mean_free_path_along_worst_axis_1e-16_ohm_m2": 10.7}, "ground_state": {"method": "r²SCAN", "program": "dft", "energy_above_hull_meV_per_atom": 0, "magnetic_order": "none"}, "notes_on_the_results": {"notes": ["The plasma frequency is 5.93 eV along b, 5.56 along c and 5.38 along a, with a root mean square of 5.63. On their own k-mesh, these sums have 0.54 states per eV and atom at the Fermi level.", "The resistivity times λ is 9.49 × 10⁻¹⁶ Ω m² along b, 10.3 along c and 10.7 along a, with a harmonic mean of 10.1."]}, "run_times": {"this_property": ["r²SCAN single point with band energies, 22 runs (12 atoms, 240 k-points): from 11 s (bands at 77 k-points) to 37 s (bands at 1,102 k-points) on 16 vCPUs (AMD EPYC), summing to 10 min.", "BoltzTraP2, band interpolation and Boltzmann transport, 4 runs (12 atoms): from 5 s (8 bands, 77 irreducible k-points) to 15 s (9 bands, 1,178 irreducible k-points) on 4 vCPUs (AMD EPYC), summing to 37 s.", "BoltzTraP2, band interpolation and Boltzmann transport, 2 runs (12 atoms, 9 bands): 44 s (3,306 irreducible k-points) and 6.0 min (9,786 irreducible k-points) on 32 vCPUs (AMD EPYC).", "Together these used 6.4 vCPU-hours."]}}